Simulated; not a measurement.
{"formula": "La3Co2Sn4", "space_group": "C2/m", "property": "plasma frequency and Fermi velocity", "method": {"name": "r²SCAN", "program": "The DFT code and BoltzTraP2 26.3.1", "known_error": "In our tests on 28 metals, its plasma frequencies missed the measured ones by 13% in the median and were mostly too high, most of all in the magnets Fe and FeSn, at 1.7 and 2.6 times the measured."}, "notes": ["BoltzTraP2 interpolated the bands from 5702 irreducible k-points. The sums over the Fermi surface are at 300 K, without spin–orbit coupling, averaged over magnetic domains. The plasma frequency is Drude's, unscreened. All electrons are taken to have one mean free path λ, which isn't calculated. Correlations that make electrons heavier are left out.", "These are the figures of the magnetic order that is given, and can change much with that order.", "The remaining notes are on the crystal's structure and ground state.", "r²SCAN puts the magnetic metals Cr, Fe and Co too low in energy beside many of their compounds, so one that has been made can seem unstable, most of all where that element is among its competing phases.", "r²SCAN can give a metal moments that are too large, or that the real one lacks, and can choose the wrong order."], "caution": "The crystal's structure or ground state is in some doubt; see the notes after the results.", "structure": {"cell": {"a": 11.72, "b": 4.623, "c": 8.931, "beta": 105.94}, "sites": [["La", "2a", 0, 0, 0], ["La", "4i", 0.3726, 0, 0.313], ["Co", "4i", 0.3044, 0, 0.628], ["Sn", "4i", 0.0986, 0, 0.3962], ["Sn", "4i", 0.2916, 0, 0.9173]], "relaxed_in": "r²SCAN", "starting_structure": "a calculated one from the Alexandria database"}, "values": {"plasma_frequency_eV": 1.89, "rms_fermi_velocity_1e5_m_per_s": 2.66, "resistivity_times_mean_free_path_1e-16_ohm_m2": 39.5, "lowest_plasma_frequency_eV": 1.68, "highest_plasma_frequency_eV": 2.03, "resistivity_times_mean_free_path_along_best_axis_1e-16_ohm_m2": 33.6, "resistivity_times_mean_free_path_along_worst_axis_1e-16_ohm_m2": 50.4}, "ground_state": {"method": "r²SCAN", "program": "dft", "energy_above_hull_meV_per_atom": 75, "magnetic_order": "antiferromagnetic"}, "notes_on_the_results": {"notes": ["The plasma frequency is 2.03 eV at 14° from a, 1.94 along b and 1.68 at 14° from the normal to the ab plane, with a root mean square of 1.89. On their own k-mesh, these sums have 0.50 states per eV and atom at the Fermi level.", "The resistivity times λ is 33.6 × 10⁻¹⁶ Ω m² at 16° from a, 37.9 along b and 50.4 at 16° from the normal to the ab plane, with a harmonic mean of 39.5.", "The remaining notes are on the crystal's structure and ground state.", "In its magnetic order, a distortion shifts atoms by up to 0.03 Å, which is averaged out in the structure that is given."]}, "run_times": {"this_property": ["r²SCAN single point with band energies, 23 runs (18 atoms, 240 k-points, spin-polarised): from 2.3 min (bands at 519 k-points) to 4.3 min (bands at 518 k-points) on 16 vCPUs (AMD EPYC), summing to 78 min.", "BoltzTraP2, band interpolation and Boltzmann transport, 4 runs (18 atoms, 16 bands): from 4 s (91 irreducible k-points) to 17 s (1,912 irreducible k-points) on 4 vCPUs (AMD EPYC), summing to 30 s.", "BoltzTraP2, band interpolation and Boltzmann transport (18 atoms, 16 bands, 5,702 irreducible k-points): 70 s on 32 vCPUs (AMD EPYC).", "Together these used 21 vCPU-hours."]}}